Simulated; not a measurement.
{"compound": "Ti(C15H27Si)2", "formula": "C30H54Si2Ti", "g_per_mol": 518.8, "ligands_with_charges_guessed_from_their_bond_lengths": {"C15H27Si": "Cc1c(C)c([Si](C)(C)C(C)(C)C)[c-](C)c1C, bound by 5 C"}, "crystal": "The start is a measured structure (at 173 K, Peter B. Hitchcock et al., 1998, doi:10.1021/ja981934e; COD 4116844). Some of its sites were disordered, and only one of each was kept. As it's used here, it's in P2_1/c and is made of molecules, with 2 C30H54Si2Ti in a primitive cell.", "method": "Plane-wave PAW DFT in VASP 6.6.1, at 520 eV, without spin–orbit coupling. rev-vdW-DF2 relaxed the crystal, with its cell and in its starting symmetry unless a mode at Γ proved clearly unstable, and the free molecule. r²SCAN-D4, r²SCAN+rVV10 and, in all but the dearest crystals, PBE0-D4 are single points on those structures. The compound is taken to stay this crystal and to evaporate whole: melting, other crystal forms, the loss of a ligand and decomposition weren't calculated, so a value doesn't show that it can be sublimed. Each molecule is in a cube that keeps it over 9 Å from its images, with a dipole correction. The crystal's k-mesh is 2×2×2 for its energies, in a primitive cell of 8.4×13.2×13.7 Å, and repeats over at least 10.5 Å for its relaxation. PBE0's exact exchange is cut off at 7 Å in both phases. No larger or smaller molecule was tried in the vapour. Its vibrations weren't calculated, so it has no vapour pressure, and the crystal's stability is untested.", "known_errors": ["In a check against measurements, rev-vdW-DF2 met our marks for enthalpies and temperatures, but missed our mark for changes between like compounds. They're mostly halides, carbonyls, cyclopentadienyls and β-diketonates, with no amide or alkoxide. Some vibrations, single points and gases' shapes were redone after its first scores.", "On 69 measured crystals the enthalpy's mean error was 13% in rev-vdW-DF2, 13% in r²SCAN-D4, 19% in r²SCAN+rVV10 and 11% in PBE0-D4, with biases of +8%, +3%, +17% and +3%. Part of that is the measurements', as two of one compound differ by 13% on average, in the 39 that have several. In rev-vdW-DF2 the change between 92 like pairs was off by 14 kJ/mol (81% of its mean size), with the right sign in 40 of the 53 changes of 10 kJ/mol or more.", "On 29, the kelvins at which a measured pressure is reached were off by 8%, 12%, 8% and 12%, in that order of methods, and the pressures by a mean 1.0, 1.6, 1.0 and 1.7 powers of ten. For the 16 metal-organics, hypothetical packings included, log10 of the calculated pressure over the measured one averaged +1.2, +1.9, +0.1 and +2.4, and 9 M(acac)3's entropies of sublimation were 12 to 20% too high, which r²SCAN+rVV10's high enthalpies offset.", "Hypothetical packings were off by 24% in 25 enthalpies and 15% in 6 temperatures, in rev-vdW-DF2. The worst temperature, ZrBr4's, was off by -44%.", "A second DFT program, our DFT code, repeated 44 early crystals' static energies on the same structures. It differed by a mean 1.5% in r²SCAN+rVV10, but was always lower in rev-vdW-DF2: by 4 to 7% for compounds with carbon, and by up to 18% for halides.", "In small crystals, 680 eV (six tested) or finer grids (five) moved the static energies by 0.6% at most. Another 3 Å on the least vacuum and the mesh's least repeat (eleven) moved them by up to 0.3%, or 2% in SbI3. A larger cell for the vibrations moved six crystals' entropies by up to 1.6%, and their lowest optical modes by up to 7%, but in 39 whose first cell had forces of over 0.04 eV/Å it moved the entropy by up to 6%, and in 17 of those a low mode by 10 to 58%. ", "For a random 30 early molecules of over 35 atoms, a longer search of the gas's shapes, from another seed, gained at most 0.6 kJ/mol (0.3% of the static energy). "], "spin": {"net_unpaired_electrons": "2", "about": "The lowest that was found in r²SCAN, for the molecule in its starting shape. It's held in both phases, with the crystal's molecules parallel.", "others_in_kJ_per_mol_above_it": {"0": 65}}, "sublimation": [{"change": "Ti(C15H27Si)2, crystal → Ti(C15H27Si)2, gas", "static_energy_kJ_per_mol": {"rev-vdW-DF2": 156.8, "r²SCAN-D4": 139.7, "r²SCAN+rVV10": 166.7, "PBE0-D4": 133.1, "range": "33.6 kJ/mol, 23% of their mean size"}, "enthalpy_at_298_K_kJ_per_mol_guessed_as_2RT_less": {"rev-vdW-DF2": 151.9, "r²SCAN-D4": 134.8, "r²SCAN+rVV10": 161.7, "PBE0-D4": 128.2, "range": "33.5 kJ/mol, 23% of their mean size"}}], "parts_of_the_first_static_energy_kJ_per_mol": {"parting_the_rigid_molecules_in_rev-vdW-DF2": 170.2, "their_relaxing_in_the_gas_in_rev-vdW-DF2": -13.4, "the_D4_term_of_r²SCAN-D4": 101.8, "the_D4_term_of_PBE0-D4": 155.0}, "in_rev-vdW-DF2": {"mean_bonds_Å": {"measured": {"Ti–C": 2.352}, "relaxed_crystal": {"Ti–C": 2.355}, "gas": {"Ti–C": 2.33}}, "crystal": {"density_g_per_cm3": 1.135, "short_contacts_between_molecules_Å": {"C···H": 2.58, "H···H": 2.29, "C···C": 3.57}, "space_group": "P2_1/c", "hall_symbol": "-P 2ybc", "cell_Å_and_degrees": [13.18, 8.408, 18.241, 90.0, 131.339, 90.0], "fractional_sites": "Ti 0.0000 0.5000 0.5000; Si 0.7246 0.3947 0.2349; C 0.5305 0.2557 0.0477; C 0.5969 0.0932 0.1889; C 0.7559 0.1209 0.1597; C 0.2197 0.1838 0.5719; C 0.0153 0.1472 0.6075; C 0.0677 0.3380 0.3661; C 0.7293 0.2843 0.4220; C 0.7827 0.5313 0.1867; C 0.5842 0.5024 0.2174; C 0.6485 0.2074 0.1541; C 0.0754 0.2384 0.5040; C 0.9827 0.2213 0.5193; C 0.0054 0.3083 0.4103; C 0.8547 0.2809 0.4351; C 0.8662 0.3360 0.3653; H 0.4862 0.1495 0.9999; H 0.4488 0.3146 0.0397; H 0.5631 0.3373 0.0193; H 0.5543 0.9841 0.1434; H 0.6792 0.0567 0.2653; H 0.5165 0.1473 0.1842; H 0.8426 0.0838 0.2350; H 0.7125 0.0124 0.1139; H 0.7947 0.1954 0.1331; H 0.2291 0.0653 0.5505; H 0.2853 0.2655 0.5721; H 0.2613 0.1733 0.6475; H 0.1227 0.1624 0.6730; H 0.9554 0.1991 0.6239; H 0.9955 0.0177 0.5972; H 0.0412 0.4554 0.3312; H 0.1787 0.3316 0.4219; H 0.0353 0.2483 0.3100; H 0.6503 0.2043 0.3627; H 0.7514 0.2457 0.4889; H 0.6841 0.4040 0.4039; H 0.6939 0.5854 0.1177; H 0.8450 0.6291 0.2381; H 0.8418 0.4703 0.1722; H 0.6237 0.6043 0.2676; H 0.5119 0.5496 0.1423; H 0.5275 0.4261 0.2286"}, "gas": {"Ti(C15H27Si)2": {"search": "The learned potential OrbMol-v2 relaxed 48 shaken starts, with any groups turned, and no other isomer tried. DFT relaxed the shape that it has in the crystal's start, and the potential's lowest. The second ended lower, by 9.0 kJ/mol. One ring was then turned halfway to its next atom and it was relaxed again, which gained under 0.3 kJ/mol, if anything.", "ligand_atoms_at_bonding_distance": "Ti has 10 C", "dipole_D_in_r²SCAN": 0.79, "structure_Å": "Ti 0.008 -0.268 -0.383; Si -2.834 2.120 -0.296; Si 2.800 -0.951 1.967; C -3.830 3.164 -2.739; C -2.436 4.723 -1.382; C -4.769 4.177 -0.646; C 4.704 -1.948 3.832; C 2.382 -2.872 4.028; C 3.842 -3.584 2.137; C 2.348 1.559 -2.215; C 0.580 -0.473 -3.820; C -2.316 -2.660 0.641; C -0.466 -3.437 -1.768; C 0.537 2.952 0.010; C -2.411 -0.308 -2.775; C -0.594 -1.014 2.761; C 2.492 -2.454 -1.173; C -2.478 2.685 1.474; C -4.211 0.835 -0.147; C 2.385 0.510 3.095; C 4.197 -0.344 0.849; C -3.499 3.616 -1.308; C 3.464 -2.401 3.043; C 0.903 1.281 -1.936; C 0.093 0.358 -2.671; C -0.874 -2.275 0.515; C -0.026 -2.633 -0.581; C 0.058 1.947 -1.002; C -1.251 0.450 -2.193; C -0.068 -1.610 1.483; C 1.302 -2.190 -0.295; C -1.302 1.446 -1.140; C 1.305 -1.542 1.003; H -4.209 4.018 -3.330; H -2.937 2.773 -3.254; H -4.607 2.382 -2.758; H -2.818 5.578 -1.971; H -2.168 5.107 -0.384; H -1.517 4.365 -1.874; H -4.575 4.536 0.378; H -5.154 5.035 -1.228; H -5.574 3.426 -0.596; H 5.088 -2.782 4.449; H 4.475 -1.113 4.514; H 5.522 -1.629 3.166; H 1.483 -3.229 3.499; H 2.079 -2.072 4.724; H 2.764 -3.711 4.640; H 4.635 -3.319 1.418; H 2.971 -3.951 1.570; H 4.221 -4.426 2.748; H 2.458 2.247 -3.074; H 2.855 2.025 -1.358; H 2.901 0.640 -2.466; H 1.614 -0.818 -3.666; H -0.048 -1.359 -3.990; H 0.572 0.114 -4.757; H -2.844 -2.592 -0.323; H -2.855 -2.025 1.358; H -2.416 -3.705 0.989; H -0.443 -4.517 -1.538; H 0.183 -3.280 -2.641; H -1.497 -3.193 -2.069; H 0.115 3.953 -0.179; H 0.252 2.683 1.041; H 1.632 3.046 -0.012; H -3.015 0.332 -3.444; H -2.066 -1.163 -3.375; H -3.085 -0.697 -1.999; H -0.186 -1.527 3.648; H -1.689 -1.088 2.811; H -0.331 0.052 2.869; H 2.180 -2.731 -2.191; H 3.101 -3.290 -0.786; H 3.152 -1.579 -1.255; H -3.430 2.917 1.980; H -1.990 1.883 2.052; H -1.843 3.581 1.534; H -3.825 -0.108 0.270; H -4.983 1.211 0.544; H -4.704 0.606 -1.103; H 1.897 1.319 2.526; H 3.318 0.924 3.512; H 1.731 0.248 3.939; H 4.942 0.191 1.460; H 3.817 0.364 0.096; H 4.720 -1.153 0.320"}}}, "run_times": ["r²SCAN single point on a molecule, to choose its spin, in VASP, 2 runs (87 atoms): 86 to 151 s each on 32 vCPUs (AMD EPYC).", "rev-vdW-DF2 relaxation of a crystal and its cell in VASP (174 atoms): 3,431 s on 16 vCPUs (AMD EPYC).", "single points on a crystal, up to r²SCAN+rVV10, in VASP (174 atoms): 1,852 s on 16 vCPUs (Intel Xeon).", "single points on a crystal, up to PBE0, in VASP (174 atoms): 15,415 s on 32 vCPUs (AMD EPYC).", "rev-vdW-DF2 single point on a molecule in its crystal's shape, in VASP (87 atoms): 6,073 s on 32 vCPUs (Intel Xeon).", "a search of a molecule's shapes, with the learned potential OrbMol-v2 (87 atoms): 728 s on 8 vCPUs (AMD EPYC).", "rev-vdW-DF2 relaxation of a molecule in VASP, 3 runs (87 atoms): 1,773 to 3,756 s each on 32 vCPUs (AMD EPYC).", "single points on a molecule, up to r²SCAN+rVV10, in VASP (87 atoms): 5,739 s on 32 vCPUs (AMD EPYC).", "single points on a molecule, up to PBE0, in VASP (87 atoms): 5,984 s on 32 vCPUs (AMD EPYC)."]}